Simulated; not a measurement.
{"formula": "LiSrTiF6", "space_group": "Cc", "property": "magnetic ordering temperature, exchange couplings and magnons", "method": {"name": "r²SCAN+U (U = 1.4 eV on Ti) fit to collinear orders' energies, with a classical Monte Carlo", "program": "The DFT code and UppASD 6.0.2", "known_error": "On oxides and fluorides with a U it was mostly too low, and came within a quarter of the measured ordering temperature for 7 of 9 in our first test but only 1 of 11 in a second, where it gave 0.1 to 2 times the measured one, and it was far too high for a ferromagnetic iodide."}, "notes": ["These values belong to the calculated collinear order, which may well not be the real one, and another order would have others.", "The couplings are from the energies of collinear orders, with the relaxed crystal held. 15 runs were made, in cells of up to 36 atoms. The k-meshes have 24 to 42 points.", "The remaining notes are on the crystal's structure and ground state.", "In our tests on five chlorides and bromides, the gap in r²SCAN with a U was up to 1.5 eV too narrow. We have tested no fluoride, whose gap may be several eV too narrow.", "r²SCAN+U can choose the wrong magnetic order, or give one to a crystal that really has none.", "A U can give moments to a compound with one d electron that really has none, as it does the metal SrVO₃, and VO₂, whose ions really pair.", "With a U, an order of the d orbitals can distort a crystal far more than it really does."], "caution": "The crystal's structure or ground state is in some doubt; see the notes after the results.", "structure": {"cell": {"a": 5.27, "b": 9.037, "c": 10.442, "beta": 90.26}, "sites": [["Li", "4a", 0, 0.1698, 0], ["Sr", "4a", 0.0103, 0.4991, 0.2497], ["Ti", "4a", 0.0074, 0.1662, 0.4999], ["F", "4a", 0.1443, 0.0062, 0.6031], ["F", "4a", 0.1877, 0.3158, 0.6079], ["F", "4a", 0.1916, 0.3183, 0.1046], ["F", "4a", 0.3204, 0.1779, 0.394], ["F", "4a", 0.3334, 0.1874, 0.8961], ["F", "4a", 0.3714, 0.4984, 0.3939]], "relaxed_in": "r²SCAN+U (U = 1.4 eV on Ti)", "starting_structure": "a calculated one from the Materials Project"}, "values": {"curie_temperature_K": null}, "ground_state": {"method": "r²SCAN+U", "program": "dft", "energy_above_hull_meV_per_atom": 18, "magnetic_order": "ferromagnetic", "kind_of_order_is_decided_in_this_method": false}, "notes_on_the_results": {"notes": ["They are fitted to E = −Σ J e·e over pairs of unit vectors, so a positive J favours parallel spins. There are 7 couplings, out to 8.0 Å, which take in those of longer bonds. The fit has no separate term for one bond within that reach, at 7.99 Å, so its coupling is either missing or taken in by others. The fit misses the energies by 0.00 meV per spin, where those energies span 0.02 meV per spin. The spins are Ti 1.0 μB, by the orders' net moments.", "No coupling reaches 0.01 meV, so its spins are as good as free, and there are no values.", "The remaining notes are on the crystal's structure and ground state.", "The crystal's relaxation began in space group P-31c with 18 atoms in the primitive cell, and didn't keep that symmetry.", "The magnetic order is undecided, since the lowest states are too close to rank with confidence."]}, "run_times": {"this_property": ["r²SCAN+U single point, 14 runs (spin-polarised): from 14 s to 56 s (both of those: 36 atoms, 24 k-points) on 16 vCPUs (Intel Xeon), summing to 7.0 min.", "r²SCAN+U single point (18 atoms, 42 k-points, spin-polarised): 36 s on 4 vCPUs (Intel Xeon).", "Together these used 1.9 vCPU-hours."]}}